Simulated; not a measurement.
{"formula": "La2Mo2O7", "space_group": "I4_1/a", "property": "refractive index and optical absorption", "method": {"name": "r²SCAN+U by independent particles, moved to HSE06's gap, without excitons, local fields, phonons or spin–orbit coupling", "program": "dft", "known_error": "We have no test on magnets, and in our tests on 54 other crystals with direct gaps over 1.2 eV, it missed the refractive index measured below the gap by 3% on average."}, "notes": ["Those differ slightly, which adds to the error of any difference between the runs, and can by itself fail a check.", "In a magnet one shift for all transitions is crude, and those within an ion's own shell, which colour many such crystals, are missing. r²SCAN+U misplaces the f levels of La, so the transitions from or to them are unreliable.", "The onsets share the error of HSE06's gap. In our one test on a magnet of a 4d or 5d metal HSE06's gap was about 2 eV wider than the measured one, and in 44 magnetic insulators of 3d metals it missed by 0.7 eV on average.", "Coordinates of k are in the reciprocal axes of the conventional cell.", "The remaining notes are on the crystal's structure and ground state.", "The gap in r²SCAN+U may be too narrow, but a U on Mo or W can also open a gap in a crystal that is really a metal.", "r²SCAN+U can choose the wrong magnetic order, or give one to a crystal that really has none.", "With a U, an order of the d orbitals can distort a crystal far more than it really does."], "caution": "Some of these results are doubtful; see the notes after them.", "structure": {"origin_choice": 2, "cell": {"a": 7.515, "c": 10.624}, "sites": [["La", "8c", 0, 0, 0], ["Mo", "8d", 0, 0, 0.5], ["O", "4a", 0, 0.25, 0.125], ["O", "8e", 0, 0.25, 0.4219], ["O", "16f", 0.204, 0.0441, 0.6319]], "relaxed_in": "r²SCAN+U (U = 2.7 eV on Mo)", "starting_structure": "a calculated one from the Alexandria database"}, "values": {"refractive_index_at_long_wavelengths": 2.44, "electronic_permittivity": 5.97, "refractive_index_at_589_nm": 2.32, "refractive_index_at_589_nm_by_polarisation": {"across c": 2.28, "along c": 2.39}, "birefringence_at_long_wavelengths": 0.008, "birefringence_at_589_nm": 0.112, "abbe_number": null, "onset_of_direct_absorption_at_1_per_μm_eV": 1.35, "onset_above_band_gap_eV": 0.45, "onset_of_direct_absorption_at_10_per_μm_eV": 1.43, "direct_absorption_at_589_nm_per_μm": 11, "efficiency_of_an_ideal_solar_cell_0.5_μm_thick_by_direct_absorption_percent": 18.6}, "ground_state": {"method": "r²SCAN+U", "program": "dft", "energy_above_hull_meV_per_atom": 0, "magnetic_order": "ferromagnetic"}, "notes_on_the_results": {"notes": ["Every transition is moved up by 0.18 eV, which makes the least direct gap 1.35 eV, as in HSE06. The band gap in HSE06 is 0.90 eV, and without phonons nothing is absorbed between the two.", "The transition across r²SCAN+U's least direct gap, at a point near k = (0.43, 0.09, 0), is weak: its Kane energy 2|p|²/m is 0.09 eV, as a mean over polarisations (0.00 across c and 0.26 along c). No transition at that point up to 3.0 eV higher has a mean Kane energy of 1 eV. But absorption is strong just above that gap, so the transition across the least direct gap doesn't describe the edge.", "Up to 8 eV, the mean ε₂, smoothed, has peaks of 2.7 at 2.1 eV and 4.4 at 5.6 eV.", "Light of 589 nm lies above the direct gap, so the index there is the real part of a complex one, which we haven't tested and which can change fast with the wavelength. The mean index doesn't rise from 656 nm to 486, where it is 2.50 and 2.12, so it has no Abbe number.", "Sunlight (AM1.5G) offers 52.1 mA/cm² above the band gap of 0.90 eV, of which a film 500 nm thick on a mirror, with no reflection at its front, absorbs 33.6 by direct transitions. With only the radiative loss of a perfect absorber with that gap, a film's efficiency would be 18.6%. With so indirect a gap a real film also absorbs with a phonon's help, as silicon does, and could be far more efficient.", "HSE06 can hold up moments and open a false gap in a compound of a 4d or 5d metal that is really a metal, as many ruthenates and molybdates are.", "The remaining notes are on the crystal's structure and ground state.", "The crystal's relaxation began in space group Fd-3m with 22 atoms in the primitive cell, and didn't keep that symmetry.", "The gap depends on the magnetic order: on the k-points of the final runs in r²SCAN+U, an order with opposed spins at +16.7 meV per Mo has a gap about 0.3 eV wider than the given order's."]}, "run_times": {"this_property": ["HSE06 single point with band energies (22 atoms, 3×3×3 k-mesh, bands at 7 k-points, spin-polarised): 77 s on 16 vCPUs (AMD EPYC).", "PBEsol+U single point, 2 runs (22 atoms, 2×2×2 k-mesh, spin-polarised): 9 to 10 s each on 4 vCPUs (AMD EPYC).", "PBEsol+U search for the lowest filling of the orbitals (22 atoms, 2×2×2 k-mesh, spin-polarised, light settings): 76 s on 4 vCPUs (AMD EPYC).", "HSE06 single point with band energies (22 atoms, 3×3×3 k-mesh, bands at 7 k-points, spin-polarised): 4.5 min on 16 vCPUs (AMD EPYC).", "r²SCAN+U single point with independent-particle optics, 2 runs (22 atoms, 128 k-points, spin-polarised): 34 s (1 k-point for the optics, 97 empty bands) and 12 min (133 empty bands) on 16 vCPUs (AMD EPYC).", "Together these used 4.9 vCPU-hours."]}}